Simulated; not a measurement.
{"formula": "SrAu2Zn5", "space_group": "Immm", "property": "Bader charges", "method": {"name": "r²SCAN, with Bader's analysis of the density", "program": "our DFT code", "known_error": "In our tests on over 100 crystals, our DFT code's and VASP's mean charges of an element differed by 0.01 e in the median, and by about 0.3 e at most, in perchlorates, where our DFT code's match a calculation with all the electrons."}, "notes": ["A Bader charge is not an oxidation state: in a salt it's usually smaller, and in an alloy it also counts how the atoms share the space.", "Our own script averages the atoms' charges, and gives any maximum of the density on a bond between two like atoms of a non-metal or metalloid to those atoms.", "Electrons between the atoms, as in an electride, count as an atom's unless the density has a maximum there.", "The values leave out spin–orbit coupling."], "values": {"mean_charges_e": {"Sr": 1.41, "Au": -1.09, "Zn": 0.15}, "mean_basin_volumes_Å3": {"Sr": 19.0, "Au": 25.9, "Zn": 16.3}}, "structure": {"cell": {"a": 4.101, "b": 7.297, "c": 10.159}, "sites": [["Sr", "2a", 0, 0, 0], ["Au", "4j", 0.5, 0, 0.2494], ["Zn", "2d", 0.5, 0, 0.5], ["Zn", "8l", 0, 0.1834, 0.3644]], "relaxed_in": "r²SCAN", "starting_structure": "a calculated one from the Alexandria database"}, "ground_state": {"method": "r²SCAN", "program": "our DFT code", "energy_above_hull_meV_per_atom": 59, "magnetic_order": "none"}, "run_times": {"this_property": ["Our DFT code, r²SCAN single point with Bader charges (8 atoms, 576 k-points): 34 s on 4 vCPUs (AMD EPYC)."]}}